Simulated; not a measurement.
{"formula": "YbFe2Al10", "space_group": "Cmcm", "property": "magnetic ground state among collinear orders", "method": {"name": "r²SCAN", "program": "dft", "known_error": "On metals of V to Ni other than oxides and halides in our tests, it told rightly whether a magnet has a net moment or is an antiferromagnet in 82 of 96, made strong magnets' net moments 14% too large on average, and gave moments to 13 of 22 that have no magnetic order."}, "notes": ["The moments are spins alone, and a site's is that within a sphere whose radius is about 0.4 of its atom's shortest bond.", "The values with spin–orbit coupling rest on a further run, with no atom moved and the spins started along c. All the others leave it out.", "r²SCAN binds trivalent Yb too weakly, by about 0.6 eV for each Yb atom beyond its usual error, and divalent YbCl₂ by 0.4, in our tests against measurement. It also puts Yb's filled 4f levels too high, which narrows the gap of a compound of divalent Yb or closes it.", "r²SCAN can give a metal moments that are too large, or that the real one lacks, and can choose the wrong order."], "caution": "Some of these results are doubtful; see the notes after them.", "structure": {"cell": {"a": 8.851, "b": 10.118, "c": 8.897}, "sites": [["Yb", "4c", 0, 0.1216, 0.25], ["Fe", "8d", 0.25, 0.25, 0], ["Al", "8e", 0.2268, 0, 0], ["Al", "8f", 0, 0.1575, 0.5962], ["Al", "8f", 0, 0.3744, 0.0478], ["Al", "8g", 0.1527, 0.6275, 0.25], ["Al", "8g", 0.228, 0.3596, 0.25]], "relaxed_in": "r²SCAN", "starting_structure": "a calculated one from the Materials Project"}, "values": {"magnetic_order": "antiferromagnetic", "kind_of_order_is_decided_in_this_method": false, "net_moment_μB_per_formula_unit": 0.0, "site_moments_μB": {"Fe": [1.04, -1.04]}, "with_spin_orbit": {"sizes_of_spin_moments_μB": {"Fe": 1.0}}, "without_it_on_the_same_k_points": {"sizes_of_spin_moments_μB": {"Fe": 1.04}}, "list_of_orders": [{"order": "the ground state's order (spins opposed in none of the Fe–Fe pairs at 4.42 Å, all at 4.45 Å and all at 5.06 Å)", "energy_meV_per_magnetic_atom": -0.7}, {"order": "parallel spins", "energy_meV_per_magnetic_atom": 0}, {"order": "spins opposed in none of the Fe–Fe pairs at 4.42 Å, half at 4.45 Å and none at 5.06 Å", "energy_meV_per_magnetic_atom": 3.7}, {"order": "spins opposed in none of the Fe–Fe pairs at 4.42 Å, all at 4.45 Å and none at 5.06 Å", "energy_meV_per_magnetic_atom": 5.0}, {"order": "spins opposed in all of the Fe–Fe pairs at 4.42 Å, none at 4.45 Å and none at 5.06 Å", "energy_meV_per_magnetic_atom": 7.5}]}, "ground_state": {"method": "r²SCAN", "program": "dft", "energy_above_hull_meV_per_atom": 0}, "notes_on_the_results": {"notes": ["By their coarse meshes of k-points, the list's energies can be several meV off.", "The magnetic order is undecided, since the lowest states are too close to rank with confidence. One of them has a net moment of 1.4 μB per formula unit, and the values are for another. Spins are parallel out to 4.43 Å, and opposed in all of the Fe–Fe pairs at 4.45 Å and in all at 5.06 Å. The spins form alternating (011) layers, 3.3 Å apart.", "This is the lowest state found from 20 collinear starts. The list's distances and energies, per Fe, are from rougher runs with fewer k-points, on the structure relaxed from parallel spins. With the two compared states relaxed and with the full k-points, this state lies 2.0 meV per Fe below parallel spins. The list leaves out further states, from +5.6 up.", "Spin–orbit coupling takes the ground state's density of states at the Fermi level from 0.38 to 0.54 per eV per atom. So large a change may come from a sharp peak, and is then unreliable."]}}